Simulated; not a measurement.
{"material": "amorphous InGaZnO₄", "defect": "Zn vacancy", "method": "These results are calculated by density functional theory, in the hybrid HSE06 unless a key names another functional. The film is modelled by 6 periodic cells, with no surface, which were chosen from 8 for a low energy and a wide gap. First the learned potential PET-MAD-S 1.6 quenched them from the melt at about 60 K/ps, with springs to keep hot anions from pairing. r²SCAN then aged each by keeping whichever of over 100 local disturbances lowered it, and r²SCAN+rVV10 relaxed it to zero stress. Plain r²SCAN then relaxed its atoms once more. Each site is a random Zn atom of a cell. The film only relaxes about the defect, and isn't melted or annealed with it. The search can move the defect by a bond or more, and to another place at each charge. Our plane-wave PAW DFT code relaxed each charge at fixed volume and spin, first in r²SCAN (500 eV) from distorted starts and from the neighbouring charges' structures, and then in HSE06 (450 eV) from the best of those, at the k-point (¼, ¼, ¼), with Γ too for the band edges. Spin–orbit coupling and zero-point motion are left out. Charged cells have Kumagai and Oba's correction, and vertical levels that of Gake et al., both in our own code, with the film's dielectric constants from perturbation theory in r²SCAN, at Γ in one to three of its cells.", "known_error": "In our tests, mostly on vacancies, H and main-group guests in oxides and nitrides, a site's thermodynamic level in HSE06 moved by 0.05 eV in VASP at the same structures (root mean square), by 0.2 in a cell four times as large, and by 0.2 with 60% more starts, which moved a mean of six sites by 0.1. Most hardly moved, and a few by 1 eV or more. Those starts moved HSE06's vertical levels by 0.4 eV, and formation energies in both HSE06 and r²SCAN by 0.2, apart from two sites in Si₃N₄. Where we compared them, HSE06's gaps of such cells lay from about 1.5 eV under measured ones (SiO₂ and AlN) to about 1 over (Nb₂O₅), so whether a level near an edge is in a real film's gap isn't settled.", "check_against_measurements": "In HSE06, eleven vertical levels in amorphous oxides were 0.9 eV from measured absorption, photoemission and detrapping energies (root mean square), which misses our bar of 0.6, though an absorption also has the attraction that these leave out. The error in a change was 1.2 eV, against 2.1 for predicting none. HSE06's thermodynamic levels in two silicate glasses failed against redox potentials in melts: under 80% of pairs were in order, and changes were worse than predicting none. A melt compensates each charge and these cells don't, and the errors follow the defect's charge, by about 1 eV for each unit.", "definitions": "A level is the Fermi level at which two relaxed charges are equal in energy, whatever barrier lies between them. A vertical level keeps the atoms of its first charge, and has no attraction between electron and hole. Each method's edges are its own highest filled and lowest empty levels of the same cell with nothing added. They can be tail states, and they and the film's own traps can lie on the miscoordinated atoms that a fast quench leaves. U is the level at which a charge gains an electron less that at which it loses one. It is given only at sites where every carrier is on or beside the defect, so its mean needn't be the difference of the mean levels. A carrier counts as spread if under about half of it lies in a sphere of 15 atoms' volume. So small a cell can't hold a shallow, hydrogen-like state. A state with no unpaired electron is spin-restricted. Each method has its own state of each charge, which is the lowest that it found, except that one with a spread carrier has to be 0.7 eV lower to count, and one with a carrier trapped elsewhere 0.5 eV. Charges that weren't tried can be lower, as the film itself can trap further carriers. A bond is any contact within 0.45 Å of the covalent radii's sum that no third atom bridges at over 80°. Formation energies have the Fermi level at the method's own valence edge, and exchange atoms with hcp Zn. They leave out what the glass itself gained, where undoing the defect shows a gain. That as first relaxed is of the vacancy where it was made, with no search.", "charges_tried": ["0", "−1", "−2"], "sites": 6, "levels": [{"charges": "0/−1", "above_valence_edge_in_hse06_ev": {"mean": 1.86, "standard_deviation": 0.27, "sites": 6}, "below_conduction_edge_in_hse06_ev": {"mean": 0.83, "standard_deviation": 0.27, "sites": 6}, "above_valence_edge_by_site_in_hse06_ev": [2.27, 1.67, 1.98, 1.5, 1.79, 1.97], "above_valence_edge_where_all_carriers_are_on_or_beside_the_defect_in_hse06_ev": {"mean": 1.88, "standard_deviation": 0.3, "sites": 5}, "above_valence_edge_in_r2scan_ev": {"mean": 0.67, "standard_deviation": 0.3, "sites": 6}, "notes_on_hse06": ["At 1 of the 6 sites a carrier lies mainly on the film's atoms beyond the defect's first neighbours at charge 0 and −1, in a trap that the film has anyway or that the defect made, or the defect has moved."]}, {"charges": "−1/−2", "above_valence_edge_in_hse06_ev": {"mean": 1.29, "standard_deviation": 0.23, "sites": 6}, "below_conduction_edge_in_hse06_ev": {"mean": 1.4, "standard_deviation": 0.18, "sites": 6}, "above_valence_edge_by_site_in_hse06_ev": [1.34, 1.11, 1.27, 1.25, 1.09, 1.72], "above_valence_edge_where_all_carriers_are_on_or_beside_the_defect_in_hse06_ev": {"mean": 1.34, "standard_deviation": 0.23, "sites": 5}, "above_valence_edge_in_r2scan_ev": {"mean": 0.58, "standard_deviation": 0.17, "sites": 6}, "notes_on_hse06": ["At 1 of the 6 sites a carrier lies mainly on the film's atoms beyond the defect's first neighbours at charge −1, in a trap that the film has anyway or that the defect made, or the defect has moved."]}, {"charges": "0/−2", "above_valence_edge_in_hse06_ev": {"mean": 1.58, "standard_deviation": 0.21, "sites": 6}, "below_conduction_edge_in_hse06_ev": {"mean": 1.11, "standard_deviation": 0.18, "sites": 6}, "above_valence_edge_by_site_in_hse06_ev": [1.8, 1.39, 1.62, 1.37, 1.44, 1.84], "above_valence_edge_where_all_carriers_are_on_or_beside_the_defect_in_hse06_ev": {"mean": 1.61, "standard_deviation": 0.22, "sites": 5}, "above_valence_edge_in_r2scan_ev": {"mean": 0.62, "standard_deviation": 0.18, "sites": 6}, "notes_on_hse06": ["At 1 of the 6 sites a carrier lies mainly on the film's atoms beyond the defect's first neighbours at charge 0, in a trap that the film has anyway or that the defect made, or the defect has moved."]}], "vertical_levels": [{"from_charge": "−1", "to_charge": "−2", "above_valence_edge_in_hse06_ev": {"mean": 2.78, "standard_deviation": 0.24, "sites": 5}, "below_conduction_edge_in_hse06_ev": {"mean": -0.05, "standard_deviation": 0.25, "sites": 5}, "above_valence_edge_by_site_in_hse06_ev": [2.63, 2.79, 2.72, 2.56, null, 3.18], "notes_on_hse06": ["At 3 of the 6 sites it lies within the conduction band.", "At 1 of the 6 sites there is no value, as a carrier lay away from the defect, the orbital nearest the gap wasn't the defect's, the changed state wasn't found on it, or a calculation failed. The mean leaves such sites out."]}, {"from_charge": "−2", "to_charge": "−1", "above_valence_edge_in_hse06_ev": {"mean": 0.4, "standard_deviation": 0.13, "sites": 4}, "below_conduction_edge_in_hse06_ev": {"mean": 2.35, "standard_deviation": 0.11, "sites": 4}, "above_valence_edge_by_site_in_hse06_ev": [0.39, null, 0.26, 0.39, null, 0.57], "notes_on_hse06": ["At 2 of the 6 sites there is no value, as a carrier lay away from the defect, the orbital nearest the gap wasn't the defect's, the changed state wasn't found on it, or a calculation failed. The mean leaves such sites out."]}], "u_by_charge_in_hse06_ev": {"−1": {"mean": -0.54, "standard_deviation": 0.3, "sites": 5}}, "neutral_formation_energy_as_first_relaxed_in_r2scan_ev": {"mean": 5.75, "standard_deviation": 0.34, "sites": 6}, "states_in_hse06": [{"charge": "0", "sites_by_where_its_carriers_lie": {"on or beside the defect": 5, "some trapped elsewhere in the film": 1}, "sites_where_it_is_the_lowest_of_the_charges_tried_somewhere_in_the_gap": 6, "sites_by_unpaired_electrons": {"0": 6}, "sites_with_a_new_bond_between_anions": {"O–O": 6}, "formation_energy_in_r2scan_ev": {"mean": 4.96, "standard_deviation": 0.41, "sites": 6}}, {"charge": "−1", "sites_by_where_its_carriers_lie": {"on or beside the defect": 5, "some trapped elsewhere in the film": 1}, "sites_where_it_is_the_lowest_of_the_charges_tried_somewhere_in_the_gap": 0, "sites_by_unpaired_electrons": {"1": 6}, "sites_by_element_with_most_spin": {"O": 6}, "formation_energy_in_r2scan_ev": {"mean": 5.63, "standard_deviation": 0.65, "sites": 6}}, {"charge": "−2", "sites_where_it_is_the_lowest_of_the_charges_tried_somewhere_in_the_gap": 6, "sites_by_unpaired_electrons": {"0": 6}, "formation_energy_in_r2scan_ev": {"mean": 6.2, "standard_deviation": 0.67, "sites": 6}}], "film": {"cells": 6, "atoms_in_a_cell": {"Ga": 15, "In": 15, "O": 60, "Zn": 15}, "atoms_of_all_its_cells_by_number_of_bonds_in_r2scan": {"Ga": {"4": 48, "5": 37, "6": 5}, "In": {"5": 43, "6": 47}, "O": {"2": 1, "3": 147, "4": 210, "5": 2}, "Zn": {"3": 1, "4": 60, "5": 28, "6": 1}}, "density_in_r2scan_rvv10_g_per_cm3": 6.09, "static_dielectric_constant_in_r2scan": 12.78, "electronic_dielectric_constant_in_r2scan": 4.14, "gap_in_hse06_ev": 2.69, "gap_in_r2scan_ev": 1.5, "cells_found_to_trap_one_hole_stably_with_nothing_added_in_hse06": "6 of 6", "level_of_that_hole_above_valence_edge_in_hse06_ev": {"mean": 0.62, "standard_deviation": 0.11, "sites": 6}, "cells_found_to_trap_one_electron_stably_with_nothing_added_in_hse06": "0 of 6"}, "run_times": ["a batch of r²SCAN relaxations in our DFT code, 95 runs (104 to 105 atoms): 16 to 1,086 s each on 16 vCPUs (AMD EPYC).", "a batch of r²SCAN single points in our DFT code, 6 runs (105 atoms): 10 to 14 s each on 16 vCPUs (AMD EPYC).", "a batch of HSE06 relaxations in our DFT code, 45 runs (104 to 105 atoms): 92 to 2,306 s each on 16 vCPUs (AMD EPYC).", "a batch of HSE06 single points in our DFT code, 11 runs (104 to 105 atoms): 35 to 791 s each on 16 vCPUs (AMD EPYC)."]}